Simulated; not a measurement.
{"formula": "Cu2CdGeSeS3", "space_group": "Cm", "property": "Seebeck coefficient against doping and temperature", "of": {"carriers": "holes"}, "method": {"name": "Boltzmann equation at a constant relaxation time, on HSE06's bands with spin–orbit coupling, as our own script fitted them to its levels and r²SCAN's", "program": "The DFT code and BoltzTraP2 26.3.1", "known_error": "In our tests on 16 doped crystals with gaps under 1 eV in r²SCAN, it missed 66 measured coefficients by 20 μV/K in the median, and nine in ten by under 70."}, "notes": ["BoltzTraP2 interpolated the bands from 532 k-points that symmetry leaves distinct, and misses further points near the edges by about 3 meV.", "Each mass is that of one parabolic band with as many holes and the same conductivity or Seebeck coefficient.", "The values without an axis are for grains of all orientations side by side. In so low a symmetry the axes are the conductivity's principal ones, which are found anew at each doping and temperature.", "While one sign of carrier conducts, the coefficient depends on how the relaxation time changes with energy, and not on its length. The second set of values has scattering in proportion to the density of states, which in doped crystals missed measurements by more, nearly always falling short, and sometimes had the wrong sign.", "Doping only moves the Fermi level in the static crystal's bands, which is crude at 10²¹ per cm³. Phonon drag and polarons are left out, and whether the crystal can be so doped or so heated isn't calculated.", "The remaining notes are on the crystal's structure and ground state.", "r²SCAN puts Cu's and Ag's filled d levels too high, so such a compound's gap is typically 0.6 to 1.1 eV too narrow, and can close."], "caution": "Some of these results are doubtful; see the notes after them.", "structure": {"cell": {"a": 7.872, "b": 7.862, "c": 6.581, "beta": 126.17}, "sites": [["Cu", "4b", 0, 0.2353, 0], ["Cd", "2a", 0.4909, 0, 0.4775], ["Ge", "2a", 0.9838, 0, 0.4829], ["Se", "2a", 0.3571, 0, 0.762], ["S", "2a", 0.8914, 0, 0.7488], ["S", "4b", 0.3561, 0.2743, 0.2184]], "relaxed_in": "r²SCAN", "starting_structure": "a calculated one from the Open Quantum Materials Database"}, "values": {"net_doping_per_cm3": [1e+18, 1e+19, 1e+20, 1e+21], "seebeck_coefficient_microvolt_per_K": {"300 K": [541, 348, 183, 64], "600 K": [669, 471, 280, 121], "900 K": [734, 536, 340, 163]}, "seebeck_coefficient_with_scattering_by_density_of_states_microvolt_per_K": {"300 K": [400, 215, 92, 31], "600 K": [557, 361, 186, 61], "900 K": [625, 439, 249, 91]}, "seebeck_coefficient_by_axis_microvolt_per_K": {"best conducting": {"300 K": [531, 339, 176, 66], "600 K": [666, 468, 279, 125], "900 K": [735, 537, 342, 167]}, "second": {"300 K": [535, 342, 175, 58], "600 K": [658, 460, 270, 110], "900 K": [720, 522, 327, 151]}, "third": {"300 K": [572, 379, 207, 69], "600 K": [690, 492, 299, 127], "900 K": [749, 551, 354, 172]}}, "conductivity_over_relaxation_time_1e18_per_ohm_m_s": {"300 K": [0.042, 0.41, 3.8, 33], "600 K": [0.036, 0.35, 3.5, 31], "900 K": [0.032, 0.32, 3.1, 29]}, "conductivity_over_relaxation_time_by_axis_1e18_per_ohm_m_s": {"best conducting": {"300 K": [0.053, 0.52, 4.6, 38], "600 K": [0.042, 0.42, 4.1, 37], "900 K": [0.038, 0.38, 3.7, 34]}, "second": {"300 K": [0.048, 0.48, 4.3, 33], "600 K": [0.038, 0.38, 3.7, 31], "900 K": [0.032, 0.32, 3.2, 27]}, "third": {"300 K": [0.024, 0.24, 2.5, 28], "600 K": [0.026, 0.26, 2.6, 26], "900 K": [0.025, 0.25, 2.5, 24]}}, "undoped_seebeck_coefficient_microvolt_per_K": {"900 K": -462}, "undoped_seebeck_coefficient_with_scattering_by_density_of_states_microvolt_per_K": {"900 K": -765}, "undoped_seebeck_coefficient_by_axis_microvolt_per_K": {"best conducting": {"900 K": -479}, "second": {"900 K": -398}, "third": {"900 K": -512}}, "undoped_conductivity_over_relaxation_time_1e18_per_ohm_m_s": {"900 K": 0.0011}, "undoped_conductivity_over_relaxation_time_by_axis_1e18_per_ohm_m_s": {"best conducting": {"900 K": 0.0012}, "second": {"900 K": 0.0011}, "third": {"900 K": 0.001}}, "undoped_carriers_of_each_sign_per_cm3": {"900 K": 6600000000000000.0}, "fermi_level_below_the_valence_band_top_eV": {"300 K": [-0.08, -0.02, 0.05, 0.2], "600 K": [-0.25, -0.13, 0.0, 0.18], "900 K": [-0.44, -0.26, -0.08, 0.15]}, "conductivity_mass_in_electron_masses": {"300 K": [0.67, 0.68, 0.75, 0.86], "600 K": [0.79, 0.8, 0.81, 0.9], "900 K": [0.89, 0.89, 0.9, 0.99]}, "seebeck_mass_in_electron_masses": {"300 K": [1.4, 1.5, 1.8, 2.2], "600 K": [1.9, 2.0, 2.0, 2.3], "900 K": [2.1, 2.1, 2.2, 2.3]}, "highest_power_factor_over_relaxation_time_1e10_W_per_m_K2_s": {"300 K": 15, "600 K": 45, "900 K": 76}, "doping_at_that_power_factor_per_cm3": {"300 K": 4e+20, "600 K": 9e+20, "900 K": 1e+21}, "seebeck_coefficient_at_that_power_factor_microvolt_per_K": {"300 K": 106, "600 K": 125, "900 K": 163}, "gap_of_these_bands_eV": 1.4}, "ground_state": {"method": "r²SCAN", "program": "dft", "energy_above_hull_meV_per_atom": 14, "magnetic_order": "none"}, "notes_on_the_results": {"notes": ["The bands are r²SCAN's, corrected by a fit to HSE06's own levels at 54 k-points. Near the edges the fit misses a point that is left out of it by about 7 meV, on average.", "The bands have a gap of 1.40 eV, against a gap of 0.61 eV in r²SCAN with spin–orbit coupling.", "Within 0.3 eV of their top, the valence bands have maxima at Γ (one valley), at Γ (one valley, 0.03 eV lower), at Γ (one valley, 0.07 eV lower) and at the zone-boundary point k = (1, 0, −0.5) (one valley, 0.28 eV lower). Here k is in the reciprocal axes of the conventional cell. Valleys with a barrier of under 15 meV between them count as one.", "At 900 K and light doping, the undoped crystal's own electrons and holes shrink the second set's values, which then hang on the gap.", "The undoped values hang on the gap, and the coefficient above all on the assumption that electrons and holes have the same relaxation time. At 900 K they hold only for a perfect crystal, since a real one's defects can outnumber so few carriers. At 900 K the coefficient can be tens of μV/K off, since the sums count no state over 18 kT from the Fermi level. At 300 and 600 K the gap is too wide for the sums to give them.", "The highest power factor is sought among the dopings of 10¹⁷ to 10²¹ per cm³ that give the coefficient the carriers' own sign, and leave the Fermi level within 0.5 eV of the gap. At 900 K it is still rising at one of those limits."]}, "run_times": {"this_property": ["r²SCAN+SOC single point with band energies, 9 runs (8 atoms, 120 k-points): from 16 s (bands at 4 k-points) to 46 s (bands at 131 k-points) on 16 vCPUs (AMD EPYC), summing to 4.8 min.", "Gaussian-process model of a hybrid's correction to the bands, 4 runs: 3 to 5 s each on 4 vCPUs (AMD EPYC), summing to 15 s.", "HSE06+SOC single point with band energies, 3 runs (8 atoms, 3×3×3 k-mesh, light settings): from 2.0 min (bands at 13 k-points) to 3.0 min (bands at 18 k-points) on 16 vCPUs (AMD EPYC), summing to 7.1 min.", "BoltzTraP2, band interpolation and Boltzmann transport (8 atoms, 10 bands, 532 irreducible k-points): 32 s on 4 vCPUs (AMD EPYC).", "BoltzTraP2, band interpolation and search for valleys (8 atoms, 10 bands, 532 irreducible k-points): 30 s on 4 vCPUs (AMD EPYC).", "Together these used 3.2 vCPU-hours."]}}